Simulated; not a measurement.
{"material": "amorphous Si₅₁B₂₇Ca₂₂ oxide", "nominal_atomic_percent": {"B": 10.21, "Ca": 8.32, "O": 62.19, "Si": 19.28}, "how_its_cells_were_made": "The learned potential PET-MAD-S 1.6 cooled 6 melts of about 98 atoms (starting temperature 3900 to 4300 K) at 110 to 120 K/ps, with its pressure corrected to DFT's, to 45% of their starting temperature, and then to 300 K in a few ps. VASP, in r²SCAN+rVV10 without spin, then relaxed each glass's atoms and volume at 0 K. Springs kept the hot anions from pairing. So fast a quench leaves more disorder than a real glass has, and the composition may really crystallise or unmix.", "cell": "Number 2 of 6. One cell's values scatter about the glass's.", "atoms_in_the_cell": {"B": 10, "Ca": 8, "O": 61, "Si": 19}, "structure": {"method": "A learned potential's quench, last relaxed in r²SCAN+rVV10 by our DFT code.", "cubic_cell_side_angstrom": 10.782, "positions_angstrom": {"B": [[7.54, 10.78, 6.65], [3.08, 6.77, 3.14], [7.05, 5.68, 5.09], [1.81, 2.76, 1.05], [1.75, 2.89, 7.11], [3.95, 0.28, 1.19], [0.58, 7.98, 5.86], [6.13, 0.5, 2.46], [9.53, 4.88, 8.58], [7.84, 1.77, 10.68]], "Ca": [[0.06, 8.07, 3.15], [9.69, 5.54, 0.58], [9.3, 1.62, 2.64], [6.28, 5.5, 1.66], [0.88, 6.36, 8.63], [3.15, 7.71, 0.16], [1.17, 0.35, 4.82], [10.64, 1.96, 9.75]], "O": [[6.4, 3.08, 5.33], [8.16, 7.9, 5.79], [0.5, 3.16, 6.68], [3.5, 7.3, 4.34], [5.28, 7.11, 0.21], [4.12, 0.53, 8.25], [9.52, 9.49, 9.64], [1.8, 3.36, 10.62], [8.23, 5.1, 9.01], [4.21, 7.77, 6.75], [6.94, 1.14, 7.05], [4.05, 3.24, 4.12], [10.44, 4.4, 9.45], [5.71, 6.04, 5.22], [10.49, 6.95, 5.6], [0.91, 1.68, 1.13], [2.22, 7.37, 2.33], [2.39, 1.81, 6.51], [6.42, 3.57, 7.89], [4.66, 1.12, 5.57], [7.89, 5.59, 6.15], [5.96, 1.6, 3.28], [0.16, 7.41, 10.58], [7.81, 6.66, 0.54], [7.53, 5.41, 3.81], [2.87, 9.03, 8.72], [1.57, 7.79, 6.87], [6.93, 9.08, 0.74], [8.14, 10.04, 7.6], [8.84, 3.84, 2.18], [3.69, 10.18, 10.76], [7.95, 8.57, 3.33], [0.59, 9.07, 5.11], [4.01, 1.63, 0.73], [2.32, 3.68, 8.05], [2.93, 10.09, 6.29], [2.72, 5.67, 9.71], [8.91, 1.19, 0.44], [4.91, 3.7, 1.67], [7.14, 8.15, 9.16], [6.51, 1.72, 0.32], [10.17, 1.68, 4.79], [9.93, 6.12, 2.76], [9.84, 4.26, 4.66], [0.9, 9.82, 0.46], [6.34, 4.11, 10.58], [4.25, 3.33, 9.78], [7.48, 0.08, 2.45], [2.78, 0.08, 2.1], [5.77, 8.6, 4.78], [9.95, 5.41, 7.4], [7.52, 10.41, 5.33], [9.45, 9.03, 1.42], [8.14, 2.55, 9.54], [3.7, 5.55, 2.8], [9.38, 7.65, 7.88], [1.68, 0.68, 9.2], [0.25, 10.66, 2.86], [8.74, 2.93, 6.68], [5.14, 10.61, 1.9], [2.26, 3.33, 2.21]], "Si": [[2.93, 8.67, 7.13], [7.14, 2.7, 6.73], [9.09, 4.9, 3.37], [5.17, 2.77, 0.27], [7.93, 9.38, 1.91], [8.49, 8.81, 8.56], [10.39, 8.89, 0.07], [3.68, 3.93, 2.7], [1.25, 0.12, 1.65], [3.62, 0.75, 6.74], [9.11, 6.67, 6.53], [4.82, 7.39, 5.28], [2.86, 4.08, 9.55], [6.74, 7.68, 10.68], [3.02, 10.63, 9.34], [7.37, 8.86, 4.82], [10.01, 3.0, 5.66], [7.21, 3.88, 9.27], [5.26, 2.24, 4.56]]}}, "density": {"method": "The volume that VASP's r²SCAN+rVV10 gave after the learned potential's quench.", "known_error": "It was 4% from the measured density (root mean square) in 45 oxide glasses and dense films.", "g_per_cm3": 2.57}, "thermal_conductivity": {"method": "Calculated by the harmonic theory of Allen and Feldman, in r²SCAN+rVV10 without spin, by our plane-wave PAW DFT code. That relaxed the cell's atoms again at its volume, to 0.003 eV/Å, and found its force constants by perturbation theory, at 500 eV and Γ. They were interpolated to 4×4×4 wavevectors, with the long-ranged forces of the Born charges. A mode's diffusivity sums its couplings to the others by the heat flux, and we gave that sum's delta function a Gaussian's standard deviation of 1.5 meV, which is four spacings of the lower half of the modes. The modes have Bose–Einstein statistics, and the structure is frozen at every temperature. Anharmonicity, the long free paths of sound waves, any electrons' heat and a film's interfaces are left out.", "known_error": "It usually reads low, and it failed its check on films. For about 55 bulk oxide glasses at room temperature, it gave a median 0.8 of the measured value, and 0.65 to 1.1 for eight in ten. About a quarter of those were measured as diffusivities, which we multiplied by our own heat capacities. For 19 oxide and nitride films the median was 0.8 too, but that range was 0.5 to 1.6, and it predicted the changes between one laboratory's films no better than assuming none. In–Zn and In–Ga–Zn oxides read 0.45 to 0.75, and no oxide of Hf or Zr could be checked. Other temperatures are nearly unchecked, and the cold values can be much lower still, as Si₃N₄'s was at 100 K.", "cautions": ["Some of these results are doubtful; see the notes after them."], "at_300_k_w_per_m_k": 0.813, "along_x_y_and_z_at_300_k_w_per_m_k": [0.804, 0.711, 0.923], "by_temperature_w_per_m_k": {"100 K": 0.427, "150 K": 0.579, "200 K": 0.682, "250 K": 0.757, "300 K": 0.813, "400 K": 0.89, "500 K": 0.939, "600 K": 0.971}, "notes_on_the_results": {"cautions": ["In this cell, some interpolated modes away from Γ are imaginary, and are left out."]}}, "dielectric_response": {"method": "Perturbation theory in r²SCAN+rVV10 by our DFT code, on a shifted 2×2×2 mesh, with the ions' part from the harmonic modes at Γ. One soft mode can dominate that part in a cell.", "known_error": "These weren't themselves checked against measurements. In 356 oxide cells both constants were a median 2% above those of a method in VASP, whose static constant erred by about 25% against measured oxides. That one was 1.6 to 1.8 times too high for five of nine films with much La or Zr, and only 0.4 to 0.6 of the four highest measured constants, those of Nb₂O₅, SrTa₂O₆, LaLuO₃ and a bismuth borate.", "electronic_dielectric_constant": 2.48, "static_dielectric_constant": 6.07, "mean_born_charges_e": {"B": 2.29, "Ca": 2.35, "O": -1.7, "Si": 3.25}}, "run_times": ["r²SCAN+rVV10 relaxation, perturbation theory with a field and Allen–Feldman sums in our DFT code (98 atoms): 381 s on 16 vCPUs (AMD EPYC)."]}